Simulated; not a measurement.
{"formula": "MnFeIr4Ga2", "space_group": "P4/mmm", "property": "electric field gradients and quadrupole couplings", "method": {"name": "r²SCAN", "program": "dft", "known_error": "These runs use the DFT code's usual PAW data, as the ground state did."}, "notes": ["The gradients are for atoms at rest. Vzz is the tensor's principal value of largest size. A coupling is the size of eQVzz/h, for the isotope's tabulated quadrupole moment Q (Stone, IAEA, INDC(NDS)-0833, 2021). A site's number counts its element's sites in the structure's order.", "Spin–orbit coupling is left out, which can move the gradients at and beside Ir. In our tests it moved some heavy elements' by next to nothing, and Bi's in Bi₂Se₃ by over half.", "The gradients are those of the magnetic state, whose order, uneven filling of the orbitals or slight distortion can give a site a gradient or an asymmetry that the structure's symmetry forbids. Where it makes a site's atoms differ, the largest is given. An NQR line leaves out the hyperfine field of that order, which would split it.", "The remaining notes are on the crystal's structure and ground state.", "r²SCAN can give a metal moments that are too large, or that the real one lacks, and can choose the wrong order."], "caution": "Some of these results are doubtful; see the notes after them.", "structure": {"cell": {"a": 4.271, "c": 6.044}, "sites": [["Mn", "1a", 0, 0, 0], ["Fe", "1d", 0.5, 0.5, 0.5], ["Ir", "4i", 0, 0.5, 0.254], ["Ga", "1b", 0, 0, 0.5], ["Ga", "1c", 0.5, 0.5, 0]], "relaxed_in": "r²SCAN", "starting_structure": "a calculated one from the Open Quantum Materials Database"}, "values": {"sites": {"Mn": {"Vzz_1e21_V_per_m2": -0.23, "asymmetry": 0.0, "isotope": "55Mn", "quadrupole_coupling_size_MHz": 1.85, "highest_NQR_line_MHz": 0.556}, "Fe": {"Vzz_1e21_V_per_m2": 0.37, "asymmetry": 0.0}, "Ir": {"Vzz_1e21_V_per_m2": -2.08, "asymmetry": 0.79, "Vzz_axis": "at right angles to c", "isotope": "191Ir", "quadrupole_coupling_size_MHz": 41.0, "highest_NQR_line_MHz": 22.5}, "Ga1": {"Vzz_1e21_V_per_m2": -0.32, "asymmetry": 0.0, "isotope": "69Ga", "quadrupole_coupling_size_MHz": 1.31, "highest_NQR_line_MHz": 0.654}, "Ga2": {"Vzz_1e21_V_per_m2": 0.41, "asymmetry": 0.0, "isotope": "69Ga", "quadrupole_coupling_size_MHz": 1.68, "highest_NQR_line_MHz": 0.839}}}, "ground_state": {"method": "r²SCAN", "program": "dft", "energy_above_hull_meV_per_atom": 0, "magnetic_order": "ferromagnetic"}, "notes_on_the_results": {"notes": ["By Löwdin's projections in the DFT code, Ir's d orbitals hold 8.16 electrons, and dxy + dx²−y² − (dxz + dyz)/2 − dz² is −0.03, with z along the axis of Vzz. These counts move charge from anions to cations, so they compare only between sites with like neighbours, and to about 0.03 electron. A positive imbalance makes Vzz more positive, but uneven p orbitals, which aren't counted, often outweigh it.", "The gradient at Ir is less sure than the known error says.", "At Mn, Fe, Ga1 and Ga2, a coarser mesh of k-points may change the gradient by up to a quarter, or by 0.04 × 10²¹ V/m² where it is small."]}, "run_times": {"this_property": ["r²SCAN single point with electric field gradients (8 atoms, 3,528 k-points, spin-polarised): 43 s on 16 vCPUs (Intel Xeon).", "r²SCAN single point with electric field gradients on a coarser k-mesh as a check (8 atoms, 1,694 k-points, spin-polarised): 2.3 min on 4 vCPUs (Intel Xeon).", "r²SCAN single point (8 atoms, 768 k-points, spin-polarised): 66 s on 4 vCPUs (AMD EPYC).", "Together these used 25 vCPU-minutes."]}}